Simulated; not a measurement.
{"formula": "Ba(SH)I", "space_group": "P6_3mc", "property": "refractive index and optical absorption", "method": {"name": "r²SCAN+rVV10 by independent particles, moved to HSE06's gap, without excitons, local fields, phonons or spin–orbit coupling", "program": "dft", "known_error": "In our tests on 54 crystals with direct gaps over 1.2 eV, it missed the refractive index measured below the gap by 3% on average, while Abbe numbers were about a quarter too high, and absorption near the edge was often only half the measured."}, "notes": ["If p, d or f levels of I form a band edge, spin–orbit coupling mixes them, which can brighten a weak or forbidden transition, though not one that parity forbids, and can shrink the spread between polarisations.", "The remaining notes are on the crystal's structure and ground state.", "The gap in r²SCAN+rVV10 is typically 20 to 30% too narrow, by our tests.", "With spin–orbit coupling a gap in r²SCAN+rVV10 is usually too narrow, so it needn't be nearer the real one than the gap without."], "caution": "Some of these results are doubtful; see the notes after them.", "values": {"refractive_index_at_long_wavelengths": 1.85, "electronic_permittivity": 3.43, "refractive_index_at_589_nm": 1.9, "refractive_index_at_589_nm_by_polarisation": {"across c": 1.91, "along c": 1.88}, "birefringence_at_long_wavelengths": 0.02, "birefringence_at_589_nm": 0.026, "abbe_number": 26, "onset_of_direct_absorption_at_1_per_μm_eV": 5.03, "onset_above_band_gap_eV": 0.2, "onset_of_direct_absorption_at_10_per_μm_eV": 5.41, "direct_absorption_at_589_nm_per_μm": 0, "efficiency_of_an_ideal_solar_cell_0.5_μm_thick_by_direct_absorption_percent": 0.0}, "structure": {"cell": {"a": 5.218, "c": 11.237}, "sites": [["Ba", "2b", "1/3", "2/3", 0], ["H", "2a", 0, 0, 0.1902], ["S", "2a", 0, 0, 0.0707], ["I", "2b", "1/3", "2/3", 0.3202]], "relaxed_in": "r²SCAN+rVV10", "starting_structure": "a calculated one, made by putting other elements into a structure from the Materials Project or the Crystallography Open Database and relaxing it with the learned potential PET-OMat"}, "ground_state": {"method": "r²SCAN+rVV10", "program": "dft", "energy_above_hull_meV_per_atom": 76, "magnetic_order": "none"}, "notes_on_the_results": {"notes": ["Every transition is moved up by 0.72 eV, which makes the least direct gap 4.92 eV, as in HSE06. The band gap in HSE06 is 4.83 eV, and without phonons nothing is absorbed between the two.", "The transition across r²SCAN+rVV10's least direct gap, at M, is weak: its Kane energy 2|p|²/m is 0.02 eV, as a mean over polarisations (0.00 across c and 0.05 along c). The first transition at that point whose mean Kane energy is 1 eV or more lies 0.80 eV higher.", "Some polarisation reaches 1 per μm at 5.01 eV, and at 5.15 eV all of them do, a spread of 0.14 eV. By axis, it is first reached at 5.01 eV across c and 5.15 eV along c.", "Up to 12 eV, the mean ε₂, smoothed by 0.1 eV, has peaks of 6.8 at 7.1 eV, 5.5 at 7.7 eV and 3.2 at 10.7 eV.", "Spin–orbit coupling, which is left out, narrows the least direct gap by 0.12 eV, and may move the onsets by as much.", "The onsets share the error of HSE06's gap. In our tests on crystals other than halides to which it gave 4 to 6 eV, HSE06 missed 14 measured band gaps by 0.4 eV on average, nearly always too narrow, and 28 edges of absorption by as much, either way.", "The remaining notes are on the crystal's structure and ground state.", "The crystal lies 76 meV per atom above another structure of this formula, one from our own calculations in space group Cmc2_1."]}, "run_times": {"this_property": ["HSE06 single point with band energies (8 atoms, 32 k-points, bands at 3 k-points): 10 s on 16 vCPUs (AMD EPYC 9R45).", "r²SCAN+rVV10 single point with independent-particle optics (8 atoms, 81 k-points, 90 bands, k·p interpolation between the k-points): 51 s on 4 vCPUs (Intel Xeon).", "r²SCAN+rVV10 single point with independent-particle optics (8 atoms, 81 k-points, 1 k-point for the optics, 33 empty bands): 32 s on 4 vCPUs (Intel Xeon).", "Together these used 8.2 vCPU-minutes."]}}